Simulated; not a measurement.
{"formula": "CdZn7Se8", "space_group": "F-43m", "property": "barrier to an atom's migration", "of": {"atom": "Se", "mechanism": "interstitial", "path": "the easiest that leads in all three directions"}, "method": {"name": "r²SCAN in a supercell, on paths from nudged elastic bands in the learned potential PET-MAD", "program": "The DFT code, with UPET 0.3.1 and ASE 3.30 for the paths", "known_error": "For insulators' own interstitials we have compared only four barriers with measurements, and plain r²SCAN was 0.2 to 0.4 eV too low for F in three fluorites, and 0.06 for Ag in AgBr."}, "notes": ["The barrier is the least energy, above the lowest form of one isolated interstitial, at which the hops that were found join into one network in three directions. The energy to make the interstitial, its binding to other defects, and zero-point motion are left out.", "The supercell has 64 atoms and repeats every 11.5 Å, with the crystal's lattice held. The supercell is neutral, but its interstitial may pass charge to the crystal's bands, and a real one may be charged.", "The potential's own values, the hops' lengths, the neighbours at the saddle and the size corrections come from structures that the learned potential PET-MAD relaxed and DFT didn't. The potential was trained on r²SCAN.", "Each energy has its own size correction, for the strain between the defect and its periodic copies, which the potential finds in a cell of 256 atoms.", "The limiting hop is that of DFT's path, and needn't be the one that sets the potential's own barrier.", "For such a defect a potential can be much farther from DFT than for a simple ion in a salt.", "An element's sites are numbered in the order in which the structure lists them.", "Fixed settings of the search for hops, unless a run says otherwise: BFGS relaxes the defect's forms to 0.015 eV/Å or for 150 steps, whichever comes first. A band starts with 5 to 9 images between its ends, and has springs of 1 eV/Å² and the improved tangent. FIRE moves it to 0.3 eV/Å or for 25 steps, and then, with its top image climbing and looser limits for the others, to 0.04 eV/Å or for 80 steps. A band that passes a resting place is split there. A top image that hasn't settled is then moved on its own, by BFGS. A hop is given up if its ends relax to other places, if over 0.12 eV/Å is left on its top image, or if an atom jumps over 2.2 Å between images. In a larger cell BFGS relaxes each form and saddle to 0.01 eV/Å or for 110 steps, with a saddle kept from moving along its band. Any band still running 120 minutes into the search is stopped, and so is any relaxation at 180 minutes.", "Fixed settings of DFT's correction of a hop: it takes up to 10 quasi-Newton steps, which start from the potential's force constants and move no atom over 0.2 Å. They end once the next is predicted to change the energy by under 0.02 eV, or 0.06 after the last that is allowed, and that change is added. A saddle whose first forces reach 0.15 eV/Å (rms) is also tested by a step off it, if any step is left.", "The remaining notes are on the crystal's structure and ground state.", "The gap in r²SCAN is typically 20 to 30% too narrow, by our tests."], "caution": "Some of these results are doubtful; see the notes after them.", "structure": {"cell": {"a": 11.452}, "sites": [["Cd", "4a", 0, 0, 0], ["Zn", "4b", 0.5, 0.5, 0.5], ["Zn", "24g", 0.0007, 0.25, 0.25], ["Se", "16e", 0.3749, 0.3749, 0.3749], ["Se", "16e", 0.8692, 0.8692, 0.8692]], "relaxed_in": "r²SCAN", "starting_structure": "an ordered model of a disordered alloy, made by putting other elements into a structure from the Materials Project or the Crystallography Open Database and relaxing it with the learned potential PET-OMat"}, "values": {"barrier_in_all_three_directions_eV": 0.15, "hops_calculated_in_DFT": [{"between": "form B and form B", "atoms_move_by_Å": [1.9, 1.22, 1.22], "saddle_above_the_lowest_form_eV": 0.02}, {"between": "form B and form B", "atoms_move_by_Å": [1.94, 1.25, 1.25], "saddle_above_the_lowest_form_eV": 0.04}, {"between": "form B and form B", "atoms_move_by_Å": [1.78, 0.87], "saddle_above_the_lowest_form_eV": 0.15}, {"between": "form A and form B", "atoms_move_by_Å": [1.72, 0.78], "saddle_above_the_lowest_form_eV": 0.17}, {"between": "form A and form A", "atoms_move_by_Å": [2.69, 1.22, 1.22], "saddle_above_the_lowest_form_eV": 0.33}, {"between": "form A and form A", "atoms_move_by_Å": [2.68, 1.22, 1.22], "saddle_above_the_lowest_form_eV": 0.33}], "energy_above_the_lowest_form_eV": {"form A": 0.0, "form B": 0.02}, "neighbours_of_the_atom_that_moves_farthest": {"at_the_limiting_saddle": "2 Zn at 2.38 to 2.42 Å and 1 Se at 2.30 Å", "nearest_other_atom_there": "Se at 3.46 Å", "nearest_Zn_there_had_they_not_moved": "2.05 Å"}, "size_correction_in_the_barrier_eV": -0.03, "by_the_learned_potential_alone": {"barrier_in_all_three_directions_eV": 0.2, "energies_along_the_limiting_hop_without_size_correction_eV": [0.03, 0.06, 0.05, 0.07, 0.19, 0.1, 0.04], "limiting_hop_bows_by_Å": 0.4}}, "ground_state": {"method": "r²SCAN", "program": "dft", "energy_above_hull_meV_per_atom": 12, "magnetic_order": "none"}, "notes_on_the_results": {"notes": ["As the potential relaxes it, without DFT, the interstitial can rest in several forms. Form A is a pair of Se atoms 2.35 Å apart, in place of one on a site of Se1. Form B, which is 0.03 eV higher, is a pair of Se atoms 2.34 Å apart, in place of one on a site of Se1. Form C, which is 0.16 eV higher, is a pair of Se atoms 2.40 Å apart, in place of one on a site of Se2. Form D, which is 0.55 eV higher, is a pair of Se atoms 2.38 Å apart, in place of one on a site of Se2.", "For the lowest interstitial, the limiting saddle, the other form and 1 of the other saddles, DFT's energy is that of a structure which the potential relaxed and DFT didn't, since DFT's forces on it were already small.", "The interstitial and the saddle were both started with a spin, and ended with none.", "On the potential's interstitial and saddle, r²SCAN found forces of 0.05 eV/Å (rms), so small that the energy to be gained by relaxing was only estimated.", "The easiest path, which crosses the crystal along ⟨110⟩, or along a like direction in a separate row, takes 0.04 eV, by a calculation that rests partly on structures which only the potential relaxed.", "In the supercell the potential has 0.19 eV for the saddle that limits its own easiest path, and on the same structures, with no atom moved, a second potential, PET-OMat, has 0.08 eV.", "The search follows a limited number of forms and hops, and can miss a lower path. Of 40 candidate hops, 9 were followed to a saddle, and 1 of those proved to be several hops in a row."]}, "run_times": {"this_property": ["The learned potential PET-MAD, relaxations and nudged elastic bands for an interstitial's hops (65 atoms, at least 9 paths, minima and saddles relaxed again with 257 atoms): 5.2 min on 16 vCPUs (AMD EPYC).", "The learned potential PET-MAD, finite-difference Hessian to precondition DFT's steps, 8 runs (65 atoms): 36 to 91 s each on 4 vCPUs, summing to 6.7 min.", "r²SCAN single point, 12 runs (65 atoms, 1 k-point, spin-polarised): 19 to 30 s each on 16 vCPUs (AMD EPYC), summing to 4.7 min.", "Together these used 3.1 vCPU-hours."]}}